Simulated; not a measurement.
{"material": "amorphous SiO₂/largely crystalline HfO₂ with an oxide layer of 50% Po and 50% Y, at 3.6×10¹⁴ cations/cm²", "family": "thinner and thicker dipole layers between amorphous silica and largely crystalline hafnia", "design": {"dopant": "Y", "codopant": "Po", "share": 50, "cations": 4}, "added_cations_1e14_per_cm2": {"Po": 1.81, "Y": 1.81}, "method": "Learned potentials made this structure. NEP89 quenched the two films, and PET-MAD relaxed them, and then, with every mass set to 25 u, melted the middle of the stack at 5000 K, held it at 3200 K for 4.5 ps, cooled it to 1400 K in 9 ps and then to 100 K, and relaxed it. r²SCAN at 500 eV (PAW, Γ point, dipole correction) then relaxed it for up to 12 steps, towards 0.12 eV/Å. Atoms tagged 0 stayed where the potentials put them, and those tagged 2 moved as one body. The undoped stacks' and crystalline oxides' values were calculated beforehand in the DFT code, with the same PAW files. A threshold shift is the vacuum step of a blank, which is the same stack with a layer of HfO₂, less this stack's. The blank's layer has as many cations as this one. What HSE06 adds to the blank is taken from a blank with eight. No cell was tested for whether bonds still join the silica to the hafnia.", "check_against_measurements": "At this dose the method failed its check. With La, Al and Y, mean shifts from the blank were 0.165 V off, where predicting no shift gives 0.166, though the three came out in the measured order. From the stack with no layer, which wasn't the check's zero, they were 0.05 V off. The measured values were interpolated or scaled from other doses, and the other elements and quantities are unchecked at this one. No measured shift was compared for Po. Measured with Y alone, in other stacks: −0.14 V for 0.1 nm of its oxide, and −0.22 V for 0.7 nm (Zheng et al., IEEE Transactions on Electron Devices, 2022).", "limits": "There is no silicon channel, gate metal or fixed charge, and the layer was put at the interface by hand. The potentials have no explicit long-range electrostatics. PET-MAD's energies favour large dipoles more than r²SCAN's do, so it probably exaggerates differences between layers. The slab's free faces can set its gap. The melt's height is fixed by an assumed volume for each oxide, which the added thickness mostly repeats.", "note": "This is one small glass. Its step scatters from glass to glass by 0.6 to 1.2 V, depending on the layer, so only the mean of many is a prediction. A state's shares are as the DFT code divides it among the atoms, and another division would give other shares.", "zero_of_the_shifts": "The blank only adds HfO₂ to HfO₂, which should shift nothing, yet its vacuum step lies 0.21 ± 0.05 V from that of the stack with no layer, for an unknown cause. So the zero of these shifts is unsure by about that much, and those from the blank were mostly more negative than the measured ones.", "threshold_shift_of_all_cells_V": {"mean": -0.517, "standard_error": 0.073, "cells": 127, "mean_from_the_stack_with_no_layer": -0.297}, "r2SCAN": {"vacuum_step_hafnia_less_silica_eV": -1.617, "slab_gap_eV": 3.461, "highest_filled_state_shares": {"O": 0.94, "Si": 0.03, "Hf": 0.01, "Po": 0.0, "Y": 0.01}, "lowest_empty_state_shares": {"O": 0.47, "Si": 0.03, "Hf": 0.02, "Po": 0.44, "Y": 0.03}, "threshold_shift_V": 0.189, "largest_force_left_eV_per_angstrom": 0.116, "dopants": {"Po": {"effective_coordination_number": 4.14, "oxygen_bond_angstrom": 2.126, "share_of_its_oxygens_on_Si": 0.56, "share_of_its_oxygens_on_Hf": 0.67}, "Y": {"effective_coordination_number": 5.02, "oxygen_bond_angstrom": 2.221, "share_of_its_oxygens_on_Si": 0.58, "share_of_its_oxygens_on_Hf": 0.58}}, "Si_O_Si_bridges": 41, "oxygens_on_one_Si": 14, "O_O_bonds": 0}, "structure_from_the_learned_potentials": {"cell_angstrom": [10.5, 10.5, 28.0], "elements": "O O O O O Si Si O O O O O O O Si O O Si O O O Si Si Si Si O O Si O O O Si O Si O O O O O O O Si O O O Si O Si O O Si Si O O Si O Si O O Si Si O O O Si O Si O O Si O Si O O O O Hf Hf O Hf Hf O O O O O O O O Hf O O Hf Hf O Hf O Hf Hf O O O Hf O Hf Hf O Hf O Hf O O O O Hf O Hf Hf O Hf O Hf O Hf O O O O O O O O O O O O O O O Hf Hf Hf O O O Po Po O O Y O Y O O O", "tags": "00010000110000011110000101110100111110010010011010111110110100111001111021121221221111122221212221111121122211212212122211121112221211222121211211111111111", "positions_angstrom": [[8.595, 2.858, 5.362], [7.49, 2.323, 7.673], [4.572, 2.184, 7.957], [6.888, 3.394, 11.182], [8.938, 7.068, 8.614], [7.246, 3.088, 6.264], [4.482, 1.883, 6.368], [7.182, 4.684, 6.546], [7.166, 8.002, 16.574], [3.325, 0.636, 9.784], [0.291, 10.341, 8.027], [3.583, 8.041, 5.911], [9.866, 8.601, 6.321], [5.073, 6.066, 6.475], [10.054, 2.414, 5.965], [0.951, 5.1, 12.667], [4.545, 8.732, 16.776], [4.56, 1.63, 9.499], [3.563, 4.973, 10.02], [5.875, 2.416, 5.684], [7.478, 7.368, 6.512], [3.532, 6.531, 6.515], [8.811, 2.454, 8.595], [5.65, 8.132, 11.141], [6.568, 6.095, 7.049], [8.92, 3.676, 9.64], [1.881, 8.964, 10.331], [3.919, 5.658, 11.481], [2.935, 6.519, 8.035], [5.27, 6.575, 11.54], [10.207, 0.818, 5.627], [3.209, 9.513, 6.498], [0.572, 3.229, 14.57], [10.322, 7.994, 15.328], [9.052, 8.301, 14.408], [2.735, 6.736, 11.71], [8.984, 1.139, 9.493], [2.65, 5.409, 5.701], [6.499, 6.269, 8.67], [6.061, 1.063, 9.915], [4.184, 0.282, 6.123], [2.167, 3.931, 6.242], [1.094, 5.677, 9.956], [8.343, 9.506, 8.14], [10.048, 2.59, 7.575], [7.703, 6.775, 9.65], [4.529, 2.552, 10.883], [9.527, 10.202, 9.037], [8.1, 5.762, 10.82], [0.786, 3.398, 5.539], [3.864, 7.746, 15.628], [0.631, 9.079, 11.362], [9.871, 9.46, 10.412], [4.505, 8.784, 10.246], [1.208, 6.251, 11.515], [2.064, 4.099, 7.876], [3.202, 9.531, 9.667], [0.822, 9.257, 15.324], [1.741, 9.798, 5.903], [8.299, 4.164, 11.071], [8.673, 8.107, 7.345], [3.147, 9.31, 8.101], [9.029, 3.994, 12.464], [5.917, 9.05, 12.458], [5.697, 10.454, 13.327], [3.262, 2.797, 5.837], [2.335, 5.307, 8.947], [7.085, 8.073, 10.398], [0.997, 10.059, 12.554], [6.074, 2.03, 11.273], [0.387, 6.489, 15.209], [0.245, 10.005, 6.437], [3.9, 2.68, 22.571], [7.554, 1.038, 16.969], [3.819, 4.576, 12.718], [1.458, 2.68, 22.631], [8.955, 1.032, 18.516], [2.608, 4.429, 22.206], [9.108, 7.929, 20.617], [0.92, 9.923, 17.276], [0.019, 6.178, 21.107], [9.149, 9.684, 22.567], [5.05, 9.687, 18.957], [2.35, 0.705, 16.572], [5.107, 4.253, 17.029], [2.47, 6.137, 18.804], [2.44, 9.604, 18.597], [9.148, 2.683, 22.57], [6.707, 2.681, 22.624], [2.607, 0.929, 22.205], [6.388, 0.931, 20.806], [10.355, 4.331, 16.908], [7.854, 4.43, 22.198], [3.635, 4.406, 18.436], [1.458, 9.677, 22.63], [0.021, 2.681, 21.101], [9.11, 0.937, 20.613], [1.46, 2.687, 16.427], [3.607, 0.884, 18.426], [7.725, 9.605, 18.566], [2.38, 4.534, 16.764], [6.315, 9.944, 14.799], [2.607, 7.928, 22.207], [2.521, 2.614, 18.321], [1.08, 5.987, 17.252], [5.269, 6.181, 21.097], [6.383, 4.431, 20.807], [7.854, 7.93, 22.199], [7.773, 6.166, 18.439], [6.329, 2.616, 17.499], [3.86, 0.931, 20.619], [7.696, 5.86, 15.137], [6.707, 6.182, 22.623], [3.9, 9.683, 22.577], [8.772, 7.907, 18.554], [3.859, 7.935, 20.62], [3.674, 7.893, 18.522], [7.857, 0.931, 22.197], [1.136, 0.93, 20.815], [0.023, 9.678, 21.1], [10.27, 6.138, 18.907], [9.012, 4.309, 18.481], [4.954, 2.662, 19.028], [5.27, 2.681, 21.098], [5.05, 6.302, 18.684], [2.864, 2.48, 14.812], [10.191, 2.697, 19.04], [1.134, 4.432, 20.82], [1.46, 6.178, 22.638], [3.903, 6.181, 22.574], [7.63, 4.097, 16.911], [6.708, 9.682, 22.625], [10.141, 8.018, 17.017], [5.02, 1.048, 17.02], [9.105, 4.437, 20.614], [3.856, 4.435, 20.617], [9.149, 6.18, 22.578], [7.696, 2.659, 18.964], [1.136, 7.925, 20.818], [6.269, 9.893, 17.122], [5.269, 9.682, 21.101], [6.448, 5.794, 16.904], [6.523, 1.168, 12.575], [6.385, 7.932, 20.808], [2.612, 7.36, 16.657], [2.168, 3.305, 13.07], [7.049, 7.738, 14.471], [0.269, 7.523, 11.819], [10.402, 1.134, 17.029], [2.41, 10.364, 14.154], [10.219, 9.739, 18.959], [9.63, 4.808, 14.301], [4.207, 0.452, 13.281], [3.402, 8.465, 14.323], [5.068, 6.641, 15.458]]}, "structure_after_r2SCAN": {"cell_angstrom": [10.5, 10.5, 28.0], "elements": "O O O O O Si Si O O O O O O O Si O O Si O O O Si Si Si Si O O Si O O O Si O Si O O O O O O O Si O O O Si O Si O O Si Si O O Si O Si O O Si Si O O O Si O Si O O Si O Si O O O O Hf Hf O Hf Hf O O O O O O O O Hf O O Hf Hf O Hf O Hf Hf O O O Hf O Hf Hf O Hf O Hf O O O O Hf O Hf Hf O Hf O Hf O Hf O O O O O O O O O O O O O O O Hf Hf Hf O O O Po Po O O Y O Y O O O", "tags": "00010000110000011110000101110100111110010010011010111110110100111001111021121221221111122221212221111121122211212212122211121112221211222121211211111111111", "positions_angstrom": [[8.595, 2.858, 5.362], [7.49, 2.323, 7.673], [4.572, 2.184, 7.957], [6.784, 3.497, 11.058], [8.938, 7.068, 8.614], [7.246, 3.088, 6.264], [4.482, 1.883, 6.368], [7.182, 4.684, 6.546], [7.187, 7.978, 16.294], [3.296, 0.628, 9.792], [0.291, 10.341, 8.027], [3.583, 8.041, 5.911], [9.866, 8.601, 6.321], [5.073, 6.066, 6.475], [10.054, 2.414, 5.965], [0.901, 5.036, 12.521], [4.547, 8.687, 16.447], [4.529, 1.618, 9.487], [3.547, 4.98, 10.028], [5.875, 2.416, 5.684], [7.478, 7.368, 6.512], [3.532, 6.531, 6.515], [8.811, 2.454, 8.595], [5.651, 8.146, 11.063], [6.568, 6.095, 7.049], [8.894, 3.708, 9.594], [1.858, 8.923, 10.289], [3.914, 5.682, 11.479], [2.935, 6.519, 8.035], [5.264, 6.612, 11.544], [10.207, 0.818, 5.627], [3.209, 9.513, 6.498], [0.573, 3.083, 14.289], [10.338, 7.972, 14.993], [9.052, 8.372, 14.133], [2.715, 6.738, 11.708], [8.999, 1.146, 9.502], [2.65, 5.409, 5.701], [6.499, 6.269, 8.67], [6.032, 1.076, 9.918], [4.184, 0.282, 6.123], [2.167, 3.931, 6.242], [1.081, 5.728, 9.907], [8.343, 9.506, 8.14], [10.048, 2.59, 7.575], [7.711, 6.767, 9.636], [4.471, 2.567, 10.853], [9.527, 10.202, 9.037], [8.12, 5.785, 10.836], [0.786, 3.398, 5.539], [3.897, 7.714, 15.276], [0.619, 9.089, 11.321], [9.838, 9.427, 10.395], [4.485, 8.767, 10.192], [1.19, 6.262, 11.475], [2.064, 4.099, 7.876], [3.176, 9.524, 9.656], [0.909, 9.17, 15.022], [1.741, 9.798, 5.903], [8.254, 4.169, 11.015], [8.673, 8.107, 7.345], [3.147, 9.31, 8.101], [8.964, 3.848, 12.379], [6.0, 9.13, 12.301], [5.733, 10.511, 13.166], [3.262, 2.797, 5.837], [2.335, 5.307, 8.947], [7.088, 8.077, 10.339], [0.999, 10.164, 12.422], [6.038, 2.1, 11.229], [0.351, 6.451, 14.895], [0.245, 10.005, 6.437], [3.883, 2.642, 22.208], [7.552, 1.001, 16.635], [3.809, 4.584, 12.696], [1.441, 2.642, 22.268], [8.942, 0.996, 18.162], [2.591, 4.391, 21.843], [9.091, 7.891, 20.254], [0.908, 9.858, 16.964], [0.002, 6.14, 20.744], [9.132, 9.646, 22.204], [5.034, 9.662, 18.608], [2.346, 0.652, 16.286], [5.096, 4.224, 16.671], [2.455, 6.102, 18.461], [2.432, 9.528, 18.259], [9.131, 2.645, 22.206], [6.69, 2.643, 22.261], [2.59, 0.891, 21.842], [6.37, 0.893, 20.443], [10.329, 4.306, 16.545], [7.837, 4.392, 21.835], [3.629, 4.362, 18.083], [1.441, 9.639, 22.267], [0.004, 2.643, 20.738], [9.093, 0.899, 20.25], [1.44, 2.61, 16.138], [3.605, 0.83, 18.09], [7.719, 9.586, 18.259], [2.354, 4.471, 16.439], [6.318, 9.95, 14.612], [2.59, 7.89, 21.844], [2.521, 2.568, 18.007], [1.083, 5.943, 16.907], [5.252, 6.143, 20.734], [6.366, 4.393, 20.444], [7.837, 7.892, 21.836], [7.757, 6.109, 18.086], [6.322, 2.582, 17.132], [3.843, 0.893, 20.256], [7.712, 5.888, 14.812], [6.69, 6.144, 22.26], [3.883, 9.645, 22.214], [8.738, 7.871, 18.197], [3.842, 7.897, 20.257], [3.663, 7.833, 18.171], [7.84, 0.893, 21.834], [1.119, 0.892, 20.452], [0.006, 9.64, 20.737], [10.253, 6.108, 18.539], [8.992, 4.275, 18.127], [4.952, 2.63, 18.663], [5.253, 2.643, 20.735], [5.044, 6.258, 18.324], [2.879, 2.404, 14.548], [10.191, 2.668, 18.66], [1.117, 4.394, 20.457], [1.443, 6.14, 22.274], [3.886, 6.143, 22.21], [7.635, 4.056, 16.512], [6.691, 9.644, 22.262], [10.121, 8.009, 16.673], [5.007, 1.011, 16.677], [9.088, 4.399, 20.251], [3.839, 4.397, 20.254], [9.132, 6.142, 22.215], [7.685, 2.641, 18.595], [1.118, 7.887, 20.455], [6.267, 9.862, 16.817], [5.252, 9.644, 20.738], [6.441, 5.752, 16.55], [6.564, 1.292, 12.54], [6.368, 7.894, 20.445], [2.656, 7.259, 16.279], [2.174, 3.27, 12.849], [7.096, 7.747, 14.198], [0.282, 7.548, 11.841], [10.39, 1.064, 16.679], [2.482, 10.407, 13.957], [10.201, 9.692, 18.61], [9.595, 4.667, 14.195], [4.241, 0.476, 12.997], [3.481, 8.479, 13.984], [5.119, 6.634, 15.096]]}, "run_times": ["melt and quench of 2 cells with the learned potential PET-MAD, 64 runs (155 atoms): 2,011 to 4,575 s each on 4 vCPUs (AMD EPYC, Intel Xeon).", "r²SCAN relaxation, 128 runs (155 atoms): 317 to 1,698 s each on 16 vCPUs (AMD EPYC, Intel Xeon).", "HSE06 single point, 4 runs (155 atoms): 602 to 861 s each on 16 vCPUs (AMD EPYC)."]}